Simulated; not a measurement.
{"formula": "Zr4TiIn5", "space_group": "P4/mmm", "property": "plasma frequency and Fermi velocity", "method": {"name": "r²SCAN", "program": "The DFT code and BoltzTraP2 26.3.1", "known_error": "In our tests on 28 metals, its plasma frequencies missed the measured ones by 13% in the median and were mostly too high, most of all in the magnets Fe and FeSn, at 1.7 and 2.6 times the measured."}, "notes": ["BoltzTraP2 interpolated the bands from 924 irreducible k-points. The sums over the Fermi surface are at 300 K, without spin–orbit coupling. The plasma frequency is Drude's, unscreened. All electrons are taken to have one mean free path λ, which isn't calculated. Correlations that make electrons heavier are left out.", "These are the figures of the magnetic order that is given, and can change much with that order.", "The remaining notes are on the crystal's structure and ground state.", "r²SCAN can give a metal moments that are too large, or that the real one lacks, and can choose the wrong order."], "caution": "The crystal's structure or ground state is in some doubt; see the notes after the results.", "values": {"plasma_frequency_eV": 4.12, "rms_fermi_velocity_1e5_m_per_s": 5.16, "resistivity_times_mean_free_path_1e-16_ohm_m2": 16.3, "lowest_plasma_frequency_eV": 1.69, "highest_plasma_frequency_eV": 4.9, "resistivity_times_mean_free_path_along_best_axis_1e-16_ohm_m2": 11.6, "resistivity_times_mean_free_path_along_worst_axis_1e-16_ohm_m2": 82.0}, "structure": {"cell": {"a": 3.112, "c": 22.133}, "sites": [["Zr", "2g", 0, 0, 0.1967], ["Zr", "2g", 0, 0, 0.3984], ["Ti", "1a", 0, 0, 0], ["In", "1d", 0.5, 0.5, 0.5], ["In", "2h", 0.5, 0.5, 0.0943], ["In", "2h", 0.5, 0.5, 0.2975]], "relaxed_in": "r²SCAN", "starting_structure": "a calculated one from the Alexandria database"}, "ground_state": {"method": "r²SCAN", "program": "dft", "energy_above_hull_meV_per_atom": 13, "magnetic_order": "antiferromagnetic", "kind_of_order_is_decided_in_this_method": false}, "notes_on_the_results": {"notes": ["The plasma frequency is 4.90 eV in the ab plane and 1.69 along c, with a root mean square of 4.12. On their own k-mesh, these sums have 0.52 states per eV and atom at the Fermi level.", "The resistivity times λ is 11.6 × 10⁻¹⁶ Ω m² in the ab plane and 82.0 along c, with a harmonic mean of 16.3.", "The remaining notes are on the crystal's structure and ground state.", "The magnetic order is undecided, since the lowest states are too close to rank with confidence."]}, "run_times": {"this_property": ["r²SCAN single point with band energies, 10 runs (20 atoms, 256 k-points, spin-polarised): from 32 s (bands at 42 k-points) to 2.8 min (bands at 320 k-points) on 16 vCPUs (AMD EPYC), summing to 18 min.", "BoltzTraP2, band interpolation and Boltzmann transport, 5 runs (20 atoms): from 10 s (32 bands, 42 irreducible k-points) to 19 s (34 bands, 924 irreducible k-points) on 4 vCPUs, summing to 64 s.", "Together these used 4.9 vCPU-hours."]}}